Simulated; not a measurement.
{"formula": "La2Cu4SnGe3", "space_group": "P-4m2", "property": "electric field gradients and quadrupole couplings", "method": {"name": "r²SCAN", "program": "dft", "known_error": "In our tests on 74 crystals, 83 quadrupole couplings of various elements lay typically 10% from the measured ones, and within 25% four times in five, though small ones can be far off."}, "notes": ["The gradients are for atoms at rest. Vzz is the tensor's principal value of largest size. A coupling is the size of eQVzz/h, for the isotope's tabulated quadrupole moment Q (Stone, IAEA, INDC(NDS)-0833, 2021). A site's number counts its element's sites in the structure's order.", "Spin–orbit coupling is left out, which can move the gradients at and beside Sn. In our tests it moved some heavy elements' by next to nothing, and Bi's in Bi₂Se₃ by over half."], "caution": "Some of these results are doubtful; see the notes after them.", "values": {"sites": {"La": {"Vzz_1e21_V_per_m2": 5.53, "asymmetry": 0.23, "isotope": "139La", "quadrupole_coupling_size_MHz": 27.5, "highest_NQR_line_MHz": 5.87}, "Cu1": {"Vzz_1e21_V_per_m2": -0.82, "asymmetry": 0.0, "Vzz_axis": "along c", "isotope": "63Cu", "quadrupole_coupling_size_MHz": 4.34, "highest_NQR_line_MHz": 2.17}, "Cu2": {"Vzz_1e21_V_per_m2": -0.78, "asymmetry": 0.0, "Vzz_axis": "along c", "isotope": "63Cu", "quadrupole_coupling_size_MHz": 4.13, "highest_NQR_line_MHz": 2.07}, "Cu3": {"Vzz_1e21_V_per_m2": -1.22, "asymmetry": 0.56, "Vzz_axis": "along c (towards a neighbouring Ge)", "isotope": "63Cu", "quadrupole_coupling_size_MHz": 6.49, "highest_NQR_line_MHz": 3.41}, "Sn": {"Vzz_1e21_V_per_m2": -20.8, "asymmetry": 0.0}, "Ge1": {"Vzz_1e21_V_per_m2": -12.0, "asymmetry": 0.0, "isotope": "73Ge", "quadrupole_coupling_size_MHz": 56.7, "highest_NQR_line_MHz": 9.44}, "Ge2": {"Vzz_1e21_V_per_m2": 1.58, "asymmetry": 0.17, "isotope": "73Ge", "quadrupole_coupling_size_MHz": 7.51, "highest_NQR_line_MHz": 1.25}}}, "structure": {"cell": {"a": 4.293, "c": 10.259}, "sites": [["La", "2g", 0, 0.5, 0.2334], ["Cu", "1a", 0, 0, 0], ["Cu", "1b", 0.5, 0.5, 0], ["Cu", "2g", 0, 0.5, 0.6417], ["Sn", "1c", 0.5, 0.5, 0.5], ["Ge", "1d", 0, 0, 0.5], ["Ge", "2g", 0, 0.5, 0.877]], "relaxed_in": "r²SCAN", "starting_structure": "a calculated one from the Alexandria database"}, "ground_state": {"method": "r²SCAN", "program": "dft", "energy_above_hull_meV_per_atom": 33, "magnetic_order": "none"}, "notes_on_the_results": {"notes": ["At Cu1, a coarser mesh of k-points changes the gradient by 7%.", "At Cu2, a coarser mesh of k-points changes the gradient by 10%.", "At Cu3, a coarser mesh of k-points changes the gradient by 8%.", "By Löwdin's projections, Cu1's d orbitals hold 9.69 electrons, and dxy + dx²−y² − (dxz + dyz)/2 − dz² is +0.01, with z along the axis of Vzz; Cu2's d orbitals hold 9.69 electrons, and dxy + dx²−y² − (dxz + dyz)/2 − dz² is +0.01, with z along the axis of Vzz; Cu3's d orbitals hold 9.70 electrons, and dxy + dx²−y² − (dxz + dyz)/2 − dz² is 0.00, with z along the axis of Vzz. These counts move charge from anions to cations, so they compare only between sites with like neighbours, and to about 0.03 electron. A positive imbalance makes Vzz more positive, but uneven p orbitals, which aren't counted, often outweigh it.", "At La, Sn, Ge1 and Ge2, a coarser mesh of k-points may change the gradient by up to a quarter, or by 0.04 × 10²¹ V/m² where it is small."]}, "run_times": {"this_property": ["r²SCAN single point with electric field gradients (10 atoms, 2,048 k-points): 44 s on 16 vCPUs (AMD EPYC).", "r²SCAN single point with electric field gradients (10 atoms, 968 k-points): 69 s on 4 vCPUs (AMD EPYC).", "r²SCAN single point (10 atoms, 486 k-points): 51 s on 4 vCPUs (AMD EPYC).", "Together these used 20 vCPU-minutes."]}}